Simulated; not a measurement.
{"formula": "WO3", "space_group": "P2_1/c", "property": "dielectric response", "method": {"name": "r²SCAN perturbation theory, at 0 K", "program": "dft", "known_error": "In our tests against measurements, in r²SCAN, electronic permittivities over 5, in transition metals' compounds, were typically 16% too high (12 crystals), and static ones over 40 were from 6 to 130% too high, the largest worst (8, mostly measured at room temperature)."}, "notes": ["The indices and the reflectance, at normal incidence, hold well below the gap and above the vibrations, and the polarisability is by Clausius and Mossotti's relation. A single permittivity is a mean over directions, and the single index and the reflectance follow from the mean electronic permittivity. The principal indices are listed lowest first, and the birefringence is their spread.", "Tensors have x along a and y in the plane of a and b, and a Born tensor is that of the atom at its site's listed position, with a row for each direction of the field. An element's sites are numbered in the structure's order.", "The listed frequencies are harmonic, at Γ and transverse, with each degenerate set given once. Stability away from Γ wasn't calculated.", "The values leave out spin–orbit coupling.", "The remaining notes are on the crystal's structure and ground state.", "The gap in r²SCAN is typically 20 to 30% too narrow, by our tests."], "caution": "The crystal's structure or ground state is in some doubt; see the notes after the results.", "structure": {"cell": {"a": 3.879, "b": 7.634, "c": 7.402, "beta": 89.95}, "sites": [["W", "4e", 0.0525, 0.2189, 0.2511], ["O", "4e", -0.0016, 0.2849, 1.0018], ["O", "4e", 0.0054, 0.5094, 0.7144], ["O", "4e", 0.4937, 0.7378, 0.2504]], "relaxed_in": "r²SCAN", "starting_structure": "a calculated one from the Materials Project"}, "values": {"static_permittivity": 73.5, "electronic_permittivity": 5.22, "ionic_permittivity": 68.3, "refractive_index": 2.28, "principal_refractive_indices": [2.176, 2.214, 2.452], "birefringence": 0.276, "reflectance_below_the_gap": 0.153, "electronic_polarisability_Å3_per_formula_unit": 7.64, "static_permittivity_tensor": [[12.9, 0, -5.6], [0, 15.2, 0], [-5.6, 0, 193]], "electronic_permittivity_tensor": [[4.74, 0, -0.06], [0, 4.9, 0], [-0.06, 0, 6.01]], "born_charges_e": [{"site": "W", "mean": 8.66, "tensor": [[7.7, 0.24, -0.15], [0.69, 7.97, 0.75], [-0.18, -1.03, 10.32]]}, {"site": "O1", "mean": -3.34, "tensor": [[-1.11, 0.02, 0.14], [0.01, -1.19, 0.42], [0.11, 0.92, -7.72]]}, {"site": "O2", "mean": -2.7, "tensor": [[-1.01, 0.39, -0.03], [0.62, -5.76, 0.23], [-0.03, 0.1, -1.33]]}, {"site": "O3", "mean": -2.62, "tensor": [[-5.58, 0.19, 0.04], [0.54, -1.01, 0.06], [0.1, -0.16, -1.27]]}], "infrared_active_frequencies_cm-1": [107, 115, 209, 214, 265, 265, 285, 294, 315, 326, 342, 348, 355, 361, 390, 602, 705, 764, 779, 989, 1017], "permittivity_that_each_adds": [59.1, 0.01, 0.23, 1.29, 0.43, 0.01, 0.08, 1.21, 1.49, 0.01, 0.08, 0.05, 0.23, 0.18, 0.14, 1.74, 0.76, 0.94, 0.34, 0.0, 0.0], "other_optical_frequencies_cm-1": [41, 70, 72, 84, 134, 189, 206, 210, 273, 279, 302, 305, 307, 329, 343, 381, 438, 453, 579, 705, 753, 787, 787, 1045], "highest_polar_longitudinal_frequency_cm-1": 1018}, "measured": ["Measured on WO3 (phase not stated): electronic permittivity 5 (298 K, evaporated film).", "Measured on WO3 (phase not stated): refractive index 2.27 (film, at 550 nm, sputtered at -150 V substrate bias, weakly crystalline).", "Measured on WO3 (phase not stated): refractive index 2 (at 2000 nm, thin-film databook value).", "Measured on WO3 (phase not stated): refractive index 2.2 (film, at 500 nm, effective index, CVD at 400 C on Si(111), as-deposited, ellipsometry).", "Measured on WO3 (monoclinic, P21/c): static permittivity 1000 (298 K, approximate value)."], "ground_state": {"method": "r²SCAN", "program": "dft", "energy_above_hull_meV_per_atom": 5, "magnetic_order": "none"}, "notes_on_the_results": {"notes": ["Of the 68.3 that the ions add to the mean permittivity, 59.1 comes from the vibration at 107 cm⁻¹ (kinetic energy 71% O and 29% W). The polar vibrations' mean frequency, weighted by what each adds and taken over inverse squares, is 114 cm⁻¹.", "The lowest optical vibration's kinetic energy is 97% W, and the highest one's 99% O.", "The structure's symmetry forbids piezoelectricity.", "The remaining notes are on the crystal's structure and ground state.", "The crystal lies 5 meV per atom above another structure of this formula, a measured one (COD 2106293) in space group P-1."]}, "run_times": {"this_property": ["r²SCAN DFPT Γ-point phonons, permittivity and Born charges with their ground state (16 atoms, 72 k-points, 360-point k-mesh for the field's response in a reduced basis): 4.1 min on 16 vCPUs (AMD EPYC)."]}}